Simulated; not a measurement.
{"formula": "SrAg2SiS4", "space_group": "I222", "property": "point defect", "of": {"defect": "Ag on Sr's site"}, "method": {"name": "r²SCAN supercell at one k-point, searched from several starting structures in PBEsol, corrected for its size, and set against HSE06's band edges", "program": "VASP 6.6.1, with our DFT code for the band edges and the permittivity, and pydefect 0.10.1 for the correction"}, "notes": ["Charges from +1 to −3 were calculated, in a supercell of 48 atoms whose images lie 10.2 Å apart. There, at one mean-value k-point, away from Γ, VASP relaxed 19 defect structures with PBEsol, and then, with r²SCAN, the best at each charge that the defect held. A relaxation stops, often at its first step in the second functional, once it is predicted to gain under 4 meV more in the first or 8 meV in the second, and that gain is counted. One that runs out of steps may have up to 50 meV left. The size correction (after Kumagai and Oba) uses a static permittivity of 10.4 to 14.7 by axis.", "Only the nearest neighbours are listed, so longer bonds may be left out.", "The remaining notes are on the crystal's structure and ground state.", "r²SCAN puts Cu's and Ag's filled d levels too high, so such a compound's gap is typically 0.6 to 1.1 eV too narrow, and can close."], "caution": "Some of these results are doubtful; see the notes after them.", "values": {"stable_charges": null, "transition_levels": null, "formation_energy_with_fermi_level_at_valence_band_top_eV": null, "formation_energy_with_fermi_level_in_mid_gap_eV": null}, "structure": {"cell": {"a": 6.747, "b": 6.841, "c": 7.626}, "sites": [["Ag", "4i", 0, 0, 0.2966], ["Sr", "2b", 0.5, 0, 0], ["Si", "2d", 0, 0.5, 0], ["S", "8k", 0.1827, 0.3164, 0.8422]], "relaxed_in": "r²SCAN", "starting_structure": "a calculated one, made by putting other elements into a structure from the Materials Project or the Crystallography Open Database and relaxing it with the learned potential PET-OMat"}, "ground_state": {"method": "r²SCAN", "program": "our DFT code", "energy_above_hull_meV_per_atom": 0, "magnetic_order": "none"}, "notes_on_the_results": {"notes": ["The band edges are HSE06's, by our DFT code, 1.7 eV apart. Aligned by the mean electrostatic potential, HSE06's valence-band top lies 0.43 eV below r²SCAN's, and its conduction-band bottom 0.15 eV above r²SCAN's, whose gap is 1.13 eV with the supercell's settings. Unless it is said below, a deep level stays put while those edges move, so its depth changes by that edge's shift.", "The defect's levels aren't settled, since at a charge of −3 the whole cell rearranged. Started from the same rearrangement, the perfect supercell gains nothing that matters in PBEsol, so the rearrangement is the defect's own, and reaches too far for this cell.", "The study goes on without counting those runs of the defect, so none of the numbers below is settled. As the Fermi level rises through the gap, the defect's charge goes from 0 to −1, then −3. (0/−1) isn't settled: at a charge of 0, its hole might trap itself in so polar a crystal, and no distortion that would trap it was calculated. (−1/−3) isn't settled: at a charge of −2, the search for a trapped hole found only one that has at most a quarter of its orbital on any one atom, and whose depth this method can't give. Such a carrier can still be a small polaron that one atom shares with its neighbours. By r²SCAN or r²SCAN+rVV10, with the self-interaction taken out, most that we examined had over two thirds of their orbital on seven atoms. Whatever that state's energy, the charges −1 and −3 cross 1.42 eV above the valence-band top and 0.29 eV below the conduction-band bottom. The charge of −1 may not be stable at all, since the state at a charge of −2 may lie lower. It isn't known whether the defect can turn positive.", "At a charge of −1, it has 4 S at 2.53 to 3.04 Å and 3 Ag at 2.91 to 3.94 Å, where Sr had 8 S at 3.15 to 3.27 Å, 4 Ag at 3.76 Å and 2 Si at 3.81 Å (of which 3 Ag are now 3.98 to 4.06 Å away, 2 Si are now 4.24 to 4.32 Å away and 4 S are now 4.41 to 4.85 Å away), and lies 1.9 Å off the site. At a charge of −3, it has 6 Ag at 2.60 to 3.41 Å, 3 S at 2.61 to 2.74 Å and 1 Si at 3.05 Å, where Sr had 8 S at 3.15 to 3.27 Å, 4 Ag at 3.76 Å and 2 Si at 3.81 Å (of which 1 Si is now 5.41 Å away and 5 S are now 4.05 to 4.96 Å away), and lies 1.5 Å off the site, and one Ag atom has moved 2.7 Å towards the defect's site.", "Formation energy, not settled: −0.67 eV with the Fermi level in mid-gap (0.14 eV or less at the valence-band top and −2.10 eV at the conduction-band bottom), under the conditions of growth that favour the defect most, with chemical potentials, counted from the elements at 0 K, of −0.28 eV for Ag and −5.35 eV for Sr, in equilibrium with elemental S, solid Ag₁₀Si₃S₁₁ from the Materials Project and solid SiS₂ from the Materials Project. Under the conditions that favour it least, it costs 0.51 eV more. Where the energy is below zero, the defect would form until it had moved the Fermi level.", "At a charge of −3 at least one starting structure didn't settle, or rearranged the whole cell, and is left out. Where Ag has a partly filled d or f shell, its levels are less sure, since r²SCAN misplaces such a shell.", "These further numbers aren't settled. A state at a charge of −2 isn't counted, since a carrier might trap itself more deeply. Another state at a charge of −3 isn't counted, since the whole cell rearranged. If they are counted, then by r²SCAN's own states, at −1, −2 and −3, the metastable (−2/−3) lies 0.79 eV below the conduction-band bottom, and (−1/−3) lies 0.40 eV below the conduction-band bottom. At a charge of −2 the search for a trapped hole found one that is bound by 1.11 eV, but only 23% of it lies on its leading atom. With a calculated band mass of 0.43 free-electron masses, a hydrogen-like model would bind the hole at a charge of 0 by roughly 0.04 eV."], "on_the_method": {"known_error": "This sort of defect wasn't checked systematically, but donors' levels deeper than 0.1 eV were 0.4 eV from measured ones on average, and anion vacancies' 0.6 eV; formation energies were 0.5 eV off for Schottky and Frenkel pairs, nearly all in halides, and a like calculation of neutral oxygen vacancies was 0.8 eV off."}}, "run_times": {"this_property": ["Our DFT code, r²SCAN single point (8 atoms, 4×4×4 k-mesh): 5 s on 4 vCPUs (AMD EPYC).", "Our DFT code, HSE06 single point (8 atoms, 96 k-points): 4.3 min on 16 vCPUs (AMD EPYC).", "Our DFT code, r²SCAN single point with band energies (8 atoms, 108 k-points, bands at 4 k-points): 11 s on 4 vCPUs (AMD EPYC).", "Our DFT code, r²SCAN DFPT Γ-point phonons, permittivity and Born charges with their ground state (8 atoms, 96 k-points, further k-points of its own for the field's response): 96 s on 4 vCPUs (Intel Xeon Platinum 8488C).", "pydefect, finite-size charge corrections, 31 runs: 2 to 6 s each on 4 vCPUs (AMD EPYC), summing to 98 s.", "Its runs, timed or not, include those on the perfect crystal, and any on an element, but not those behind its hull of competing phases."]}}